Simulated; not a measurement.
{"formula": "Sr7Ca2", "space_group": "P-62m", "property": "Bader charges", "method": {"name": "r²SCAN, with Bader's analysis of the density", "program": "our DFT code", "known_error": "In our tests on over 100 crystals, our DFT code's and VASP's mean charges of an element differed by 0.01 e in the median, and by about 0.3 e at most, in perchlorates, where our DFT code's match a calculation with all the electrons."}, "notes": ["Sites are numbered by element in the order of the structure's list, and are given only where an element's atoms differ by 0.05 e or more.", "A range is over the atoms of one site, which the magnetic order or its distortion makes unlike.", "A Bader charge is not an oxidation state: in a salt it's usually smaller, and in an alloy it also counts how the atoms share the space.", "Our own script averages the atoms' charges, and gives any maximum of the density on a bond between two like atoms of a non-metal or metalloid to those atoms.", "Electrons between the atoms, as in an electride, count as an atom's unless the density has a maximum there."], "caution": "The crystal's structure or ground state is in some doubt; see the notes after the results.", "structure": {"cell": {"a": 11.631, "c": 4.144}, "sites": [["Sr", "1a", 0, 0, 0], ["Sr", "3f", 0.3602, 0, 0], ["Sr", "3g", 0.6871, 0, 0.5], ["Ca", "2d", "1/3", "2/3", 0.5]], "relaxed_in": "r²SCAN", "starting_structure": "a calculated one from the Alexandria database"}, "values": {"mean_charges_e": {"Sr": 0.29, "Ca": -0.93}, "charges_of_unlike_sites_e": {"Sr1": -0.41, "Sr2": 0.55, "Sr3": {"from": 0.21, "to": 0.37}}, "mean_basin_volumes_Å3": {"Sr": 48.4, "Ca": 71.2}, "electrons_outside_the_atoms_per_formula_unit": 0.18}, "ground_state": {"method": "r²SCAN", "program": "our DFT code", "energy_above_hull_meV_per_atom": 24, "magnetic_order": "antiferromagnetic"}, "notes_on_the_results": {"notes": ["The density has maxima away from the nuclei, whose 0.18 electrons per formula unit belong to no atom.", "The remaining notes are on the crystal's structure and ground state.", "Another structure of this formula, one from Alexandria in space group P-31m, lies 7 meV per atom below the crystal.", "Only some starts reach its moments, and DFT often gives such a metal moments that the real one lacks, so this one's may not be real.", "In its magnetic order, a distortion shifts atoms by up to 0.03 Å, which is averaged out in the structure that is given."]}, "run_times": {"this_property": ["Our DFT code, r²SCAN single point with Bader charges (18 atoms, 96 k-points, spin-polarised): 17 min on 16 vCPUs (AMD EPYC)."]}}